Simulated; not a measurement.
{"formula": "Ca4Al6WO16", "space_group": "I-4", "property": "a calculation that gave no result", "of": {"calculation": "a search for hops in a learned potential", "settings": {"ion": "O", "by": "interstitial"}}, "method": {"name": "a search for hops in a learned potential, for the crystal as relaxed in r²SCAN", "program": "UPET 0.3.1, and the DFT code"}, "notes": ["The remaining notes are on the crystal's structure and ground state.", "In a wide-gap oxide of Ti, V, Nb, Ta, Mo or W, the gap in r²SCAN is typically 0 to 15% below the measured edge of absorption, by our tests."], "structure": {"cell": {"a": 9.249, "c": 9.456}, "sites": [["Ca", "8g", 0.2137, 0.2494, 0.0164], ["Al", "2a", 0, 0, 0], ["Al", "2b", 0, 0, 0.5], ["Al", "8g", 0.0158, 0.2476, 0.7437], ["W", "2c", 0, 0.5, 0.25], ["O", "8g", 0.0153, 0.8434, 0.9024], ["O", "8g", 0.0209, 0.3448, 0.1412], ["O", "8g", 0.0688, 0.1496, 0.5942], ["O", "8g", 0.1484, 0.667, 0.7081]], "relaxed_in": "r²SCAN", "starting_structure": "a calculated one from the Alexandria database"}, "ground_state": {"method": "r²SCAN", "program": "dft", "energy_above_hull_meV_per_atom": 35, "magnetic_order": "none"}, "notes_on_the_results": {"notes": ["No barrier is given for interstitial O, since the search in the learned potential failed to reach the saddle of a hop that may decide the barrier, and a second search, in PET-OMat, gave no sound path either. So DFT had no sound path to calculate. The search ran in the learned potential PET-MAD, in a supercell of 54 atoms that repeats every 9.2 Å, with the crystal's lattice held. The interstitial and its saddles were then relaxed again in a cell of 216 atoms (16.1 Å), whose energies are given. The potential has no notion of charge. In PET-MAD the perfect supercell is slightly unstable: relaxed from small random shifts, its atoms end up to 0.42 Å from their sites, and its energy falls by 1.0 meV per atom, or 0.06 eV in all. The hops are those of the distorted supercell, with one of each kind standing for the rest. The interstitial can rest in several forms. Form A is a pair of O atoms 3.87 Å apart that share one O2 site. Form B, which is 0.01 eV lower, is at (0.45, 0.23, 0.02), with 1 Al at 2.14 Å and 1 O at 1.52 Å. Form C, which is 0.09 eV higher, is at (0.06, 0.33, 0.35), with 1 W at 2.03 Å and 1 O at 1.50 Å. Form D, which is 0.04 eV higher, is spread out, with 3 O atoms off their sites in place of 2, whose sites span 2.90 Å. Form E, which is 0.09 eV higher, is a pair of O atoms 2.96 Å apart that share one O2 site. Form F, which is 0.01 eV higher, is a pair of O atoms 2.84 Å apart that share one O2 site. Form H, which is 0.07 eV higher, is a pair of O atoms 1.07 Å apart that share one O2 site. Form I, which is 0.07 eV higher, is at (0.08, 0.60, 0.08), with 1 W at 2.02 Å and 1 O at 1.49 Å. Form N, which is 0.47 eV higher, is at (0.15, 0.11, 0.68), with 1 Al at 1.95 Å and 1 O at 1.52 Å. Form G is 0.06 eV higher, J is 0.05 eV higher, K is 0.08 eV higher, L is 0.15 eV higher, M is 0.45 eV higher and O is 1.15 eV higher. Energies are counted from the interstitial's lowest form. The interstitial's lowest hops are one from form F to form I, of 0.93 Å, with its saddle at 0.13 eV; one from form H to form I, of 1.12 Å, at 0.15 eV; one from form H to form E, in which 3 atoms move, but not in step, by 1.57, 1.17 and 0.77 Å, at 0.17 eV; one from form D to form H, in which 2 atoms move together, by 1.92 and 0.96 Å, at 0.17 eV; one from form I to form E, in which 3 atoms move together, by 1.96, 1.19 and 1.17 Å, at 0.18 eV. Of 80 candidate hops, 28 were followed to a saddle, and 2 of those proved to be several hops in a row. The search dropped 18 of the 80 beforehand, for lying over about 5 eV halfway or for sliding to another resting place. As the potential relaxes them, without DFT, the hops that it followed to a saddle cross the crystal in all three directions at 1.37 eV, which is at best an upper limit. That figure doesn't count as a value. Halfway along, and roughly relaxed by the potential in the smaller cell, 4 hops whose saddles weren't reached lie at 0.02 eV, 0.23 eV, 0.28 eV and 0.30 eV (though its saddle is probably over 0.49). The search broke down there, so that is no result. One of their bands had its highest image at 1.05 eV when given up, which is no result either. Every barrier, place, length and energy here, but the perfect crystal's, comes from structures that the learned potential relaxed and DFT didn't. Fixed settings of the search for hops, unless a run says otherwise: BFGS relaxes the defect's forms to 0.015 eV/Å or for 150 steps, whichever comes first. Each hop is first relaxed halfway along, in up to 5 of the roomiest ways past the atoms in between. Only hops that may bear on a barrier, and a few more, get a band, by one of those ways. Another way gets one only if its middle lies below that band's top, so a lower way can be missed. A band starts with 5 to 9 images between its ends, and has springs of 1 eV/Å² and the improved tangent. FIRE moves it to 0.3 eV/Å or for 25 steps, and then, with its top image climbing and looser limits for the others, to 0.04 eV/Å or for 80 steps. A band that passes a resting place is split there. A top image that hasn't settled is then moved on its own, by BFGS. A hop is given up if its ends relax to other places, if over 0.12 eV/Å is left on its top image, or if an atom jumps over 2.2 Å between images. In a larger cell BFGS relaxes each form and saddle to 0.01 eV/Å or for 110 steps, with a saddle kept from moving along its unstable mode, or along its band if none is found. It counts as lost there if its fastest atom's distance to one of its 4 nearest neighbours changes by over 0.3 Å. Any band still running 120 minutes into the search is stopped, and so is any relaxation at 180 minutes. Fixed settings of the denser bands in PET-MAD: up to 12 hops that still have no saddle, and may decide the easiest path or the barrier that was asked for, get such bands from two starts, and keep the lower. Those have 7 to 35 images between their ends, whatever number the run has set, and springs of 5 eV/Å². FIRE moves them whole for up to 250 steps, and only then do their top images climb, by BFGS. They are given up 220 minutes into the search, and in this potential the search's other two limits on time are 180 minutes longer than usual. Within one search, any second potential only recalculates the energies, with no atom moved, and its figures aren't given here."]}, "run_times": {"this_calculation": ["The learned potential PET-MAD, relaxations and nudged elastic bands for an interstitial's hops, then single points of the smaller cell in PET-OMat (55 atoms, at least 28 paths, minima and saddles relaxed again with 217 atoms): 4.4 h on 16 vCPUs (AMD EPYC).", "The learned potential PET-OMat, relaxations and nudged elastic bands for an interstitial's hops, unfinished (55 atoms): 2.5 min on 16 vCPUs (Intel Xeon).", "Together these used 71 vCPU-hours."]}}